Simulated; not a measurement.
{"material": "amorphous Ge₃₅Ga₁₈Te₂₆Se₂₁", "nominal_atomic_percent": {"Ga": 18.0, "Ge": 35.0, "Se": 21.0, "Te": 26.0}, "how_its_cells_were_made": "A learned potential (a NEP) cooled 6 melts of about 100 atoms (starting temperature 1200 K) at 0.7 K/ps, under 0.3 GPa, and another, PET-MAD, annealed them. VASP, in r²SCAN+rVV10 without spin, then relaxed each glass's atoms and volume at 0 K. The melts were cooled under a load, which was chosen to bring six trial glasses near their measured densities. So fast a quench leaves more disorder than a real glass has, and the composition may really crystallise or unmix.", "cell": "Number 3 of 6. One cell's values scatter about the glass's.", "atoms_in_the_cell": {"Ga": 18, "Ge": 35, "Se": 21, "Te": 26}, "structure": {"method": "A learned potential's quench, last relaxed in r²SCAN+rVV10 by our DFT code.", "cubic_cell_side_angstrom": 14.12, "positions_angstrom": {"Ga": [[9.18, 0.86, 2.76], [12.32, 6.57, 6.92], [10.67, 9.19, 11.26], [10.68, 13.84, 6.08], [13.54, 12.16, 1.76], [10.57, 10.91, 3.68], [7.9, 11.13, 13.21], [10.66, 5.17, 8.88], [0.74, 1.0, 0.13], [13.81, 6.15, 12.85], [13.06, 2.98, 7.7], [1.86, 10.49, 8.42], [5.93, 8.31, 0.62], [4.21, 1.88, 2.01], [7.6, 11.07, 2.92], [5.06, 4.48, 6.54], [3.51, 0.06, 11.11], [6.67, 13.92, 5.85]], "Ge": [[0.47, 9.07, 5.29], [3.14, 8.44, 3.27], [10.26, 8.23, 1.13], [3.88, 6.68, 7.06], [8.51, 7.87, 11.2], [6.31, 2.71, 10.38], [2.35, 7.08, 8.99], [0.67, 2.29, 12.17], [4.97, 2.67, 8.21], [2.71, 3.18, 8.92], [7.24, 8.0, 5.73], [13.89, 5.71, 3.12], [2.87, 5.16, 10.37], [12.2, 13.48, 11.13], [1.93, 10.99, 3.82], [8.42, 10.44, 6.88], [2.67, 4.66, 0.44], [11.86, 3.21, 1.21], [8.85, 3.2, 4.87], [1.56, 4.6, 12.36], [2.39, 13.22, 0.67], [6.08, 4.81, 2.91], [2.53, 13.72, 6.51], [0.93, 13.94, 8.43], [8.4, 11.79, 9.33], [2.44, 6.97, 1.31], [1.89, 0.63, 4.28], [4.74, 0.38, 7.31], [1.68, 1.36, 10.15], [8.68, 4.73, 2.81], [7.46, 6.42, 9.28], [14.0, 7.29, 8.67], [5.51, 0.46, 13.97], [12.44, 2.88, 11.67], [7.49, 14.1, 10.17]], "Se": [[11.31, 4.31, 6.63], [1.38, 11.09, 0.86], [11.62, 4.99, 2.88], [13.87, 9.51, 7.64], [10.67, 1.34, 11.45], [0.97, 12.1, 9.91], [12.71, 7.52, 4.77], [0.04, 7.28, 0.9], [4.56, 1.95, 12.21], [6.23, 10.76, 0.93], [10.78, 11.44, 10.03], [2.97, 11.33, 6.4], [8.99, 9.07, 3.24], [10.69, 11.38, 6.05], [12.94, 4.31, 9.76], [4.01, 12.68, 13.04], [2.22, 7.16, 5.24], [9.38, 12.57, 2.24], [5.37, 8.53, 7.21], [3.06, 9.12, 9.93], [6.7, 11.52, 5.17]], "Te": [[3.69, 8.13, 13.45], [8.04, 7.08, 13.79], [1.27, 3.44, 6.7], [6.93, 10.02, 11.0], [5.42, 5.33, 10.96], [3.94, 3.98, 4.2], [12.5, 13.91, 0.19], [11.38, 1.25, 4.13], [10.23, 7.71, 8.12], [13.31, 8.23, 11.17], [8.65, 0.64, 7.39], [3.76, 13.09, 2.97], [8.77, 4.21, 10.26], [10.41, 10.45, 13.69], [14.02, 12.88, 4.29], [11.5, 4.88, 13.11], [9.07, 2.76, 0.92], [5.28, 4.2, 0.46], [7.89, 13.72, 12.89], [1.17, 3.0, 1.85], [5.67, 7.47, 3.15], [6.84, 1.49, 3.82], [12.56, 9.9, 2.48], [12.45, 0.4, 8.08], [5.09, 12.89, 9.38], [7.53, 5.26, 6.27]]}}, "density": {"method": "The volume that VASP's r²SCAN+rVV10 gave after the learned potential's quench.", "known_error": "It was about 4% under the measured density in 32 chalcogenide glasses and films.", "g_per_cm3": 5.18}, "thermal_conductivity": {"method": "Calculated by the harmonic theory of Allen and Feldman, in r²SCAN+rVV10 without spin, by our plane-wave PAW DFT code. That relaxed the cell's atoms again at its volume, to 0.003 eV/Å, and found its force constants by perturbation theory, at 420 eV and Γ. They were interpolated to 4×4×4 wavevectors, with the long-ranged forces of the Born charges. A mode's diffusivity sums its couplings to the others by the heat flux, and we gave that sum's delta function a Gaussian's standard deviation of 0.41 meV, which is four spacings of the lower half of the modes. The modes have Bose–Einstein statistics, and the structure is frozen at every temperature. Anharmonicity, the long free paths of sound waves, any electrons' heat and a film's interfaces are left out.", "known_error": "It usually reads low, and it failed its check on changes. For about 35 chalcogenide glasses and films at room temperature, it gave a median of about 0.75 of the measured value, and 0.6 to 1.15 for eight in ten. Most bulk selenides read about 0.7, as did Ge₂Sb₂Te₅, the best-measured film, while one laboratory's films and two Te-rich glasses mostly read high. It followed the changes among bulk Ge–Ga–Se glasses, but among like tellurides it did worse than assuming none. Other temperatures are unchecked, and many such glasses soften or crystallise below 600 K.", "at_300_k_w_per_m_k": 0.195, "along_x_y_and_z_at_300_k_w_per_m_k": [0.176, 0.196, 0.211], "by_temperature_w_per_m_k": {"100 K": 0.174, "150 K": 0.186, "200 K": 0.191, "250 K": 0.193, "300 K": 0.195, "400 K": 0.196, "500 K": 0.197, "600 K": 0.197}}, "dielectric_response": {"method": "Perturbation theory in r²SCAN+rVV10 by our DFT code, on one shifted k-point, with the ions' part from the harmonic modes at Γ. One soft mode can dominate that part in a cell.", "known_error": "These weren't checked against measurements, and defect levels in a quenched cell's gap can inflate them. In 99 chalcogenide cells the electronic constant was a median 6% above that of a method in VASP, and the static one 9%. In this cell, the program warned that the k-points may be too few for this response.", "electronic_dielectric_constant": 15.5, "static_dielectric_constant": 28.4, "mean_born_charges_e": {"Ga": 2.49, "Ge": 1.58, "Se": -2.12, "Te": -2.14}}, "run_times": ["r²SCAN+rVV10 relaxation, perturbation theory with a field and Allen–Feldman sums in our DFT code (100 atoms): 2,523 s on 16 vCPUs (AMD EPYC)."]}